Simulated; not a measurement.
{"formula": "Ti3TaSn2", "space_group": "Cmmm", "property": "Mössbauer parameters", "of": {"nucleus": "119Sn"}, "method": {"name": "r²SCAN", "program": "dft", "known_error": "In our tests its isomer shifts missed 27 measured ones by 0.12 mm/s on average, and its splittings were typically a quarter off, and too large for tin(II)."}, "notes": ["The parameters are for atoms at rest. Velocities are for the γ ray of 23.87 keV. The splitting has the sign of eQVzz, for the excited level's tabulated quadrupole moment Q of −132 mb (Stone, IAEA, INDC(NDS)-0833, 2021).", "The hyperfine field rests on the calculated magnetic order, leaves out its orbital and dipolar parts, and isn't given as a value. At Sb in Pd₂MnSb it was 15% too large (Phys. Rev. C 13, OSTI 7362589).", "The isomer shift is against CaSnO₃ or SnO₂, from the density at the nucleus by a straight line that is fitted to the measured shifts of 27 sites. How well it ranks similar crystals hasn't been tested.", "Spin–orbit coupling is left out, which can move the gradients at and beside Ta and Sn. In our tests it moved some heavy elements' by next to nothing, and Bi's in Bi₂Se₃ by over half.", "The gradients are those of the magnetic state, whose order, uneven filling of the orbitals or slight distortion can give a site a gradient or an asymmetry that the structure's symmetry forbids."], "caution": "The crystal's structure or ground state is in some doubt; see the notes after the results.", "values": {"sites": {"Sn": {"isomer_shift_mm_per_s": 1.6, "quadrupole_splitting_mm_per_s": -0.32, "Vzz_1e21_V_per_m2": 3.49, "asymmetry": 0.79, "Vzz_axis": "along b", "contact_hyperfine_field_T": null}}}, "structure": {"cell": {"a": 4.396, "b": 13.384, "c": 3.731}, "sites": [["Ti", "2a", 0, 0, 0], ["Ti", "4i", 0, 0.3306, 0], ["Ta", "2c", 0.5, 0, 0.5], ["Sn", "4j", 0, 0.1564, 0.5]], "relaxed_in": "r²SCAN", "starting_structure": "a calculated one from the Alexandria database"}, "ground_state": {"method": "r²SCAN", "program": "dft", "energy_above_hull_meV_per_atom": 22, "magnetic_order": "ferromagnetic", "kind_of_order_is_decided_in_this_method": false}, "notes_on_the_results": {"notes": ["At Sn the calculation gives a contact hyperfine field of −8.5 T, counted as positive along the crystal's net spin moment.", "By Löwdin's projections, Sn's valence shell holds 1.35 s and 3.20 p electrons, of which the p orbital along the axis of Vzz holds 1.04 electrons, and the two across it 1.08 each on average. These counts move charge from anions to cations, so they compare only between sites with like neighbours, and to about 0.03 electron. In our tests an imbalance of under 0.2 electron followed the gradient poorly. In a few test crystals an s electron was worth about +3.6 mm/s of shift, and a p electron −0.4.", "The remaining notes are on the crystal's structure and ground state.", "Another structure of this formula, one built by analogy with a form of Ti₃NbAl₂, in space group P-3m1, lies 13 meV per atom below the crystal.", "The magnetic order is undecided, since the lowest states are too close to rank with confidence. DFT often gives a metal weak moments that the real one lacks, so this one's may not be real."]}, "run_times": {"this_property": ["r²SCAN single point with electric field gradients, 2 runs (6 atoms, spin-polarised): 47 s (1,728 k-points) and 73 s (3,600 k-points) on 16 vCPUs (Intel Xeon).", "r²SCAN single point (6 atoms, 864 k-points, spin-polarised): 49 s on 16 vCPUs (Intel Xeon).", "Together these used 45 vCPU-minutes."]}}